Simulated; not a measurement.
{"material": "amorphous SiO₂/largely crystalline HfO₂ with an oxide layer of Cs", "family": "dipole layers between amorphous silica and largely crystalline hafnia", "design": {"dopant": "Cs", "codopant": null, "share": 50}, "added_cations_1e14_per_cm2": {"Cs": 7.26}, "method": "Learned potentials made this structure. NEP89 quenched the two films, and PET-MAD relaxed them, and then, with every mass set to 25 u, melted the middle of the stack at 5000 K, held it at 3200 K for 4.5 ps, cooled it to 1400 K in 9 ps and then to 100 K, and relaxed it. r²SCAN at 500 eV (PAW, Γ point, dipole correction) then relaxed it for up to 12 steps, towards 0.12 eV/Å. Atoms tagged 0 stayed where the potentials put them, and those tagged 2 moved as one body. The undoped stacks' and crystalline oxides' values were calculated beforehand in the DFT code, with the same PAW files. A threshold shift is the vacuum step of a blank, which is the same stack with a layer of HfO₂, less this stack's.", "check_against_measurements": "This method missed its check: for six elements, differences between mean shifts were 0.32 V off, where 0.25 was allowed and predicting no change gives 0.44. That supports a large change's direction, and not its size. The other quantities are unchecked. No measured shift was compared for Cs.", "limits": "There is no silicon channel, gate metal or fixed charge, and the layer was put at the interface by hand. The potentials have no explicit long-range electrostatics. PET-MAD's energies favour large dipoles more than r²SCAN's do, so it probably exaggerates differences between layers. The slab's free faces can set its gap. The melt's height is fixed by an assumed volume for each oxide, which the added thickness mostly repeats.", "note": "This is one small glass. Its step scatters from glass to glass by 0.6 to 1.2 V, depending on the layer, so only the mean of many is a prediction. A state's shares are as the DFT code divides it among the atoms, and another division would give other shares.", "zero_of_the_shifts": "The blank only adds HfO₂ to HfO₂, which should shift nothing, yet its vacuum step lies 0.26 ± 0.05 V from that of the stack with no layer, for an unknown cause. So the zero of these shifts is unsure by about that much, and those from the blank were mostly more negative than the measured ones.", "threshold_shift_of_all_cells_V": {"mean": -2.41, "standard_error": 0.131, "cells": 118, "mean_from_the_stack_with_no_layer": -2.133}, "r2SCAN": {"vacuum_step_hafnia_less_silica_eV": -1.346, "slab_gap_eV": 2.867, "highest_filled_state_shares": {"O": 0.94, "Si": 0.06, "Hf": 0.0, "Cs": 0.01}, "lowest_empty_state_shares": {"O": 0.38, "Si": 0.0, "Hf": 0.53, "Cs": 0.1}, "threshold_shift_V": -0.356, "largest_force_left_eV_per_angstrom": 0.327, "dopants": {"Cs": {"effective_coordination_number": 4.38, "oxygen_bond_angstrom": 2.997, "share_of_its_oxygens_on_Si": 0.52, "share_of_its_oxygens_on_Hf": 0.52}}, "Si_O_Si_bridges": 46, "oxygens_on_one_Si": 4, "O_O_bonds": 0}, "structure_from_the_learned_potentials": {"cell_angstrom": [10.5, 10.5, 30.0], "elements": "O O O O O Si Si Si Si O Si Si O O O O O O O O Si Si O O Si Si O O O O Si O O Si Si O O Si O O Si Si Si Si O Si O O O O O O Si Si O O O Si O O O O O Si O O O O O Si O O Hf O Hf Hf Hf Hf O O O O O O O O O O O Hf O O O O O O O O O O O O O O Hf Hf Hf O O O O O Hf Hf Hf O O O O O Hf Hf Hf Hf Hf Hf O Hf O Hf Hf O O O O O Hf Hf O O Hf O O O Cs O O Cs Cs O Cs Cs Cs O Cs Cs", "tags": "011010011110010011100101011000111100001111111011100001110000000000111001221111211121211221222121121212211212212121211212122122221122111121222112111111111111", "positions_angstrom": [[1.5, 6.109, 8.392], [8.105, 1.466, 11.704], [9.658, 7.424, 12.3], [9.453, 1.032, 5.066], [7.996, 8.509, 10.55], [4.208, 8.184, 6.071], [9.647, 2.476, 5.86], [8.954, 6.067, 12.833], [9.475, 8.462, 10.988], [3.861, 9.322, 10.443], [7.396, 4.021, 9.328], [3.072, 6.487, 8.259], [7.533, 4.379, 7.762], [9.75, 4.858, 12.058], [8.498, 3.562, 5.447], [2.8, 2.696, 7.385], [2.147, 1.55, 9.632], [1.0, 3.944, 10.322], [5.393, 7.278, 11.424], [9.347, 2.106, 7.424], [7.524, 4.675, 6.175], [10.003, 4.549, 10.477], [7.769, 8.031, 7.504], [2.978, 2.855, 11.706], [6.704, 9.218, 7.534], [0.145, 6.922, 8.755], [7.332, 5.931, 12.562], [3.265, 4.152, 5.3], [8.193, 6.123, 5.791], [9.105, 8.671, 5.264], [1.654, 2.54, 10.809], [5.662, 2.374, 12.288], [9.321, 0.69, 9.538], [6.597, 1.774, 11.094], [9.963, 10.041, 5.577], [0.976, 9.902, 5.058], [5.645, 8.907, 6.349], [2.952, 1.328, 8.249], [5.899, 0.379, 10.73], [0.363, 1.782, 11.518], [6.077, 5.82, 11.488], [3.851, 7.744, 10.987], [9.538, 0.871, 11.114], [4.332, 3.34, 12.577], [9.75, 5.824, 9.54], [2.338, 2.895, 5.828], [9.925, 9.918, 11.72], [3.582, 6.709, 9.76], [6.703, 5.266, 10.102], [3.351, 7.867, 7.424], [0.69, 3.065, 5.696], [9.98, 10.101, 7.199], [4.397, 5.188, 5.938], [4.974, 10.155, 9.622], [5.826, 9.06, 8.857], [4.918, 4.8, 12.055], [5.934, 4.643, 5.735], [2.359, 10.478, 5.673], [3.961, 5.355, 7.507], [3.424, 9.337, 5.251], [2.252, 0.192, 7.305], [2.692, 1.472, 5.078], [4.458, 0.77, 8.513], [8.807, 7.499, 6.397], [10.143, 7.243, 7.26], [4.354, 6.725, 5.324], [0.151, 8.151, 9.827], [8.831, 3.573, 9.968], [6.542, 2.694, 9.754], [9.003, 0.622, 7.981], [7.481, 0.161, 7.551], [2.877, 7.699, 12.2], [3.924, 5.025, 24.514], [5.074, 3.274, 24.938], [8.153, 8.334, 20.934], [5.48, 3.264, 19.049], [0.109, 6.83, 19.117], [0.544, 10.303, 19.424], [10.324, 3.284, 24.942], [1.701, 8.467, 19.084], [0.833, 10.427, 17.471], [1.463, 3.327, 21.39], [2.632, 3.281, 24.889], [0.929, 6.793, 17.195], [5.394, 5.025, 23.125], [1.722, 1.628, 19.372], [6.744, 6.941, 21.258], [5.393, 8.527, 23.122], [10.32, 10.282, 24.937], [9.339, 7.184, 16.033], [7.878, 10.281, 24.888], [7.92, 8.531, 22.931], [5.395, 1.528, 23.12], [3.806, 6.716, 20.33], [2.629, 10.278, 24.885], [1.117, 4.909, 19.323], [3.881, 3.599, 20.424], [2.673, 1.533, 22.93], [9.679, 1.26, 19.756], [2.671, 8.532, 22.925], [9.194, 6.517, 20.643], [5.071, 10.277, 24.935], [5.068, 6.775, 24.937], [9.085, 3.566, 20.581], [1.581, 8.672, 16.807], [1.259, 10.283, 23.412], [3.285, 1.402, 20.647], [7.922, 5.029, 22.933], [10.32, 6.78, 24.938], [6.631, 4.957, 19.196], [7.877, 6.784, 24.888], [9.059, 6.484, 17.93], [6.512, 3.277, 23.413], [7.859, 1.671, 20.62], [1.262, 3.284, 23.414], [1.427, 10.161, 21.252], [0.121, 8.599, 15.438], [7.924, 1.533, 22.932], [7.307, 10.205, 21.05], [7.881, 3.281, 24.89], [2.685, 5.162, 20.816], [3.922, 8.526, 24.511], [9.172, 8.53, 24.516], [7.712, 5.09, 20.765], [6.508, 6.777, 23.413], [9.175, 5.03, 24.517], [2.628, 6.782, 24.881], [3.927, 1.527, 24.513], [1.39, 6.822, 21.286], [0.352, 3.082, 19.874], [6.51, 10.278, 23.412], [0.143, 8.532, 23.126], [4.884, 3.687, 17.306], [6.64, 3.234, 21.3], [9.592, 8.838, 19.558], [4.499, 1.455, 19.18], [9.176, 1.532, 24.517], [2.848, 8.43, 20.829], [0.145, 1.536, 23.126], [2.673, 5.027, 22.928], [1.257, 6.781, 23.41], [7.102, 1.998, 18.876], [3.986, 10.014, 20.82], [0.143, 5.031, 23.124], [2.288, 3.66, 16.642], [7.753, 8.196, 15.948], [3.274, 8.83, 16.01], [6.825, 9.158, 13.141], [5.552, 7.25, 17.834], [3.946, 3.348, 14.101], [1.996, 10.085, 13.257], [4.691, 0.705, 16.42], [6.61, 4.189, 15.153], [9.194, 5.904, 14.426], [1.898, 5.821, 13.708], [8.575, 0.334, 16.718]]}, "structure_after_r2SCAN": {"cell_angstrom": [10.5, 10.5, 30.0], "elements": "O O O O O Si Si Si Si O Si Si O O O O O O O O Si Si O O Si Si O O O O Si O O Si Si O O Si O O Si Si Si Si O Si O O O O O O Si Si O O O Si O O O O O Si O O O O O Si O O Hf O Hf Hf Hf Hf O O O O O O O O O O O Hf O O O O O O O O O O O O O O Hf Hf Hf O O O O O Hf Hf Hf O O O O O Hf Hf Hf Hf Hf Hf O Hf O Hf Hf O O O O O Hf Hf O O Hf O O O Cs O O Cs Cs O Cs Cs Cs O Cs Cs", "tags": "011010011110010011100101011000111100001111111011100001110000000000111001221111211121211221222121121212211212212121211212122122221122111121222112111111111111", "positions_angstrom": [[1.5, 6.109, 8.392], [8.146, 1.44, 11.682], [9.624, 7.457, 12.226], [9.453, 1.032, 5.066], [8.029, 8.681, 10.499], [4.208, 8.184, 6.071], [9.647, 2.476, 5.86], [8.969, 6.112, 12.816], [9.494, 8.525, 10.961], [3.889, 9.287, 10.462], [7.465, 3.996, 9.318], [3.072, 6.487, 8.259], [7.533, 4.379, 7.762], [9.756, 4.88, 12.074], [8.498, 3.562, 5.447], [2.8, 2.696, 7.385], [2.155, 1.567, 9.635], [1.045, 3.98, 10.351], [5.448, 7.243, 11.33], [9.347, 2.106, 7.424], [7.524, 4.675, 6.175], [10.042, 4.579, 10.494], [7.769, 8.031, 7.504], [3.02, 2.838, 11.718], [6.704, 9.218, 7.534], [0.156, 6.941, 8.755], [7.346, 5.931, 12.564], [3.265, 4.152, 5.3], [8.193, 6.123, 5.791], [9.105, 8.671, 5.264], [1.69, 2.568, 10.814], [5.736, 2.39, 12.218], [9.383, 0.706, 9.52], [6.646, 1.755, 11.041], [9.963, 10.041, 5.577], [0.976, 9.902, 5.058], [5.645, 8.907, 6.349], [2.952, 1.328, 8.249], [5.912, 0.377, 10.695], [0.383, 1.823, 11.525], [6.118, 5.789, 11.468], [3.884, 7.698, 10.997], [9.592, 0.878, 11.09], [4.403, 3.329, 12.548], [9.77, 5.851, 9.56], [2.338, 2.895, 5.828], [9.999, 9.948, 11.727], [3.552, 6.697, 9.768], [6.768, 5.222, 10.104], [3.351, 7.867, 7.424], [0.69, 3.065, 5.696], [9.98, 10.101, 7.199], [4.397, 5.188, 5.938], [4.97, 10.14, 9.611], [5.816, 9.043, 8.846], [4.944, 4.792, 12.01], [5.934, 4.643, 5.735], [2.359, 10.478, 5.673], [3.961, 5.355, 7.507], [3.424, 9.337, 5.251], [2.252, 0.192, 7.305], [2.692, 1.472, 5.078], [4.458, 0.77, 8.513], [8.807, 7.499, 6.397], [10.143, 7.243, 7.26], [4.354, 6.725, 5.324], [0.162, 8.184, 9.805], [8.907, 3.571, 9.953], [6.635, 2.642, 9.682], [9.003, 0.622, 7.981], [7.481, 0.161, 7.551], [2.997, 7.656, 12.285], [3.73, 5.516, 24.273], [4.88, 3.765, 24.698], [7.941, 8.815, 20.698], [5.216, 3.776, 18.893], [-0.038, 7.336, 18.946], [0.318, 10.811, 19.128], [10.13, 3.775, 24.702], [1.546, 9.017, 18.861], [0.632, 10.87, 17.163], [1.239, 3.798, 21.141], [2.438, 3.773, 24.649], [0.841, 7.303, 17.049], [5.201, 5.516, 22.884], [1.481, 2.116, 19.104], [6.548, 7.423, 21.03], [5.2, 9.018, 22.882], [10.127, 10.774, 24.697], [9.414, 7.552, 15.844], [7.685, 10.772, 24.648], [7.727, 9.022, 22.69], [5.201, 2.02, 22.879], [3.597, 7.201, 20.077], [2.436, 10.77, 24.645], [0.947, 5.403, 19.108], [3.687, 4.047, 20.322], [2.48, 2.025, 22.69], [9.461, 1.752, 19.523], [2.478, 9.024, 22.685], [8.992, 7.002, 20.411], [4.877, 10.769, 24.694], [4.875, 7.267, 24.697], [8.889, 4.047, 20.35], [1.566, 9.155, 16.621], [1.066, 10.775, 23.172], [3.019, 1.891, 20.429], [7.729, 5.521, 22.692], [10.126, 7.271, 24.698], [6.452, 5.417, 18.965], [7.684, 7.275, 24.648], [8.966, 6.912, 17.707], [6.319, 3.769, 23.172], [7.658, 2.176, 20.378], [1.069, 3.775, 23.174], [1.242, 10.692, 20.987], [0.28, 8.901, 15.104], [7.73, 2.024, 22.691], [7.114, 10.7, 20.817], [7.687, 3.772, 24.649], [2.489, 5.645, 20.572], [3.728, 9.018, 24.27], [8.978, 9.022, 24.276], [7.524, 5.578, 20.53], [6.315, 7.268, 23.173], [8.982, 5.521, 24.276], [2.434, 7.274, 24.641], [3.733, 2.018, 24.273], [1.2, 7.318, 21.041], [0.139, 3.592, 19.612], [6.317, 10.77, 23.172], [-0.05, 9.024, 22.886], [4.512, 4.319, 17.228], [6.435, 3.732, 21.065], [9.428, 9.308, 19.38], [4.21, 1.972, 18.927], [8.982, 2.024, 24.277], [2.675, 8.938, 20.594], [-0.048, 2.027, 22.886], [2.479, 5.518, 22.688], [1.064, 7.272, 23.169], [6.834, 2.483, 18.664], [3.812, 10.524, 20.594], [-0.05, 5.523, 22.884], [2.427, 2.842, 16.312], [7.926, 8.701, 15.657], [3.312, 9.355, 15.935], [6.646, 9.139, 13.068], [5.335, 7.406, 17.393], [4.099, 3.315, 14.081], [2.306, 10.222, 13.073], [5.569, 0.444, 16.947], [6.538, 4.37, 15.292], [9.214, 6.066, 14.41], [2.106, 5.92, 14.063], [9.178, 0.701, 15.071]]}, "run_times": ["melt and quench of 2 cells with the learned potential PET-MAD, 64 runs (156 atoms): 2,062 to 5,764 s each on 4 vCPUs (AMD EPYC, Intel Xeon).", "r²SCAN relaxation, 125 runs (156 atoms): 145 to 1,074 s each on 16 vCPUs (AMD EPYC, Intel Xeon).", "HSE06 single point, 4 runs (156 atoms): 440 to 993 s each on 16 vCPUs (AMD EPYC, Intel Xeon)."]}